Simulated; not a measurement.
{"series": "The ions of MCp(OMe)2, in the gas", "what_changes": "the central atom, M", "about": "These values are gathered from the members' own records, and the series may have further members that aren't given here. A pair of members is compared in the methods that have both. The methods disagree on it if two put it in opposite orders, each by more than any stated margin, and it's otherwise too close to tell if one is within that margin. Signs are counted likewise. A percentage is null where the mean size is within the margin. Agreement between methods doesn't show that they're right.", "quantities": [{"quantity": "the vertical ionisation energy, in eV", "methods_and_checks": ["Single points in PySCF, in a triple-zeta basis with diffuse functions (quadruple zeta for CCSD(T)), on ωB97X-D3(BJ) structures, with a shared spin–orbit shift and, unless the value is vertical, zero-point energy. A member may never have been made. The check that follows covers only the members that are marked as within it. On 24 measured vertical ionisation energies of transition metals' compounds (d⁰ and d¹⁰ halides and oxides, metallocenes and two carbonyls), ωB97M-V is off by a mean of 0.22 eV (2.3%), which passes the limit of 5% that was set beforehand, as do its trends."], "members": [{"member": "TiCp(OMe)2", "ωB97M-V": 6.7, "PBE0-D3(BJ)": 6.54, "r²SCAN-D4": 6.32, "B2GP-PLYP-D3(BJ)": 6.26}, {"member": "HfCp(OMe)2", "ωB97M-V": 5.72, "PBE0-D3(BJ)": 5.77, "r²SCAN-D4": 5.85, "B2GP-PLYP-D3(BJ)": 5.68}, {"member": "MoCp(OMe)2", "note": "In ωB97M-V, MoCp(OMe)2⁺ at the neutral's structure is a mixture of spins (⟨S²⟩ is 0.44, against 0.00 for a pure singlet), and no energy is corrected for that.", "ωB97M-V": 6.17, "PBE0-D3(BJ)": 6.04, "r²SCAN-D4": 5.91, "B2GP-PLYP-D3(BJ)": 5.98}], "agreement": {"margin": 0.05, "all methods": {"on_each_member's_sign": {"agree": 3, "disagree": 0}, "on_each_pair's_order": {"agree": 3, "disagree": 0}}, "PBE0-D3(BJ) against ωB97M-V": {"on_each_member's_sign": {"agree": 3, "disagree": 0}, "on_each_pair's_order": {"agree": 3, "disagree": 0}, "mean_difference": -0.08, "mean_absolute_difference_as_percent_of_the_mean_size": 1.8, "mean_absolute_difference_in_changes_between_members_as_percent_of_their_mean_size": 21.4}, "r²SCAN-D4 against ωB97M-V": {"on_each_member's_sign": {"agree": 3, "disagree": 0}, "on_each_pair's_order": {"agree": 3, "disagree": 0}, "mean_difference": -0.17, "mean_absolute_difference_as_percent_of_the_mean_size": 4.1, "mean_absolute_difference_in_changes_between_members_as_percent_of_their_mean_size": 52.0}, "B2GP-PLYP-D3(BJ) against ωB97M-V": {"on_each_member's_sign": {"agree": 3, "disagree": 0}, "on_each_pair's_order": {"agree": 3, "disagree": 0}, "mean_difference": -0.223, "mean_absolute_difference_as_percent_of_the_mean_size": 3.6, "mean_absolute_difference_in_changes_between_members_as_percent_of_their_mean_size": 40.8}}}, {"quantity": "the adiabatic ionisation energy, in eV", "methods_and_checks": ["Single points in PySCF, in a triple-zeta basis with diffuse functions (quadruple zeta for CCSD(T)), on ωB97X-D3(BJ) structures, with a shared spin–orbit shift and, unless the value is vertical, zero-point energy. A member may never have been made. Each ion has the lowest form that any start reached. Other isomers weren't searched for, and may lie lower. The check that follows covers only the members that are marked as within it. On 23 measured adiabatic ionisation energies of transition metals' compounds (small oxides, carbonyls, Cp compounds and three monofluorides), ωB97M-V is off by a mean of 0.22 eV (2.9%), which passes the limit of 5% that was set beforehand, as do its trends."], "members": [{"member": "TiCp(OMe)2", "ωB97M-V": 6.51, "PBE0-D3(BJ)": 6.37, "r²SCAN-D4": 6.21, "B2GP-PLYP-D3(BJ)": 6.13}, {"member": "HfCp(OMe)2", "ωB97M-V": 5.59, "PBE0-D3(BJ)": 5.65, "r²SCAN-D4": 5.72, "B2GP-PLYP-D3(BJ)": 5.57}, {"member": "MoCp(OMe)2", "ωB97M-V": 5.75, "PBE0-D3(BJ)": 5.73, "r²SCAN-D4": 5.7, "B2GP-PLYP-D3(BJ)": 5.5}], "agreement": {"margin": 0.05, "all methods": {"on_each_member's_sign": {"agree": 3, "disagree": 0}, "on_each_pair's_order": {"agree": 2, "disagree": 1}}, "PBE0-D3(BJ) against ωB97M-V": {"on_each_member's_sign": {"agree": 3, "disagree": 0}, "on_each_pair's_order": {"agree": 3, "disagree": 0}, "mean_difference": -0.0333, "mean_absolute_difference_as_percent_of_the_mean_size": 1.2, "mean_absolute_difference_in_changes_between_members_as_percent_of_their_mean_size": 21.7}, "r²SCAN-D4 against ωB97M-V": {"on_each_member's_sign": {"agree": 3, "disagree": 0}, "on_each_pair's_order": {"agree": 2, "disagree": 0, "too_close_to_tell": 1}, "mean_difference": -0.0733, "mean_absolute_difference_as_percent_of_the_mean_size": 2.7, "mean_absolute_difference_in_changes_between_members_as_percent_of_their_mean_size": 46.7}, "B2GP-PLYP-D3(BJ) against ωB97M-V": {"on_each_member's_sign": {"agree": 3, "disagree": 0}, "on_each_pair's_order": {"agree": 2, "disagree": 1}, "mean_difference": -0.217, "mean_absolute_difference_as_percent_of_the_mean_size": 3.6, "mean_absolute_difference_in_changes_between_members_as_percent_of_their_mean_size": 39.1}}}, {"quantity": "the adiabatic electron affinity, in eV", "methods_and_checks": ["Single points in PySCF, in a triple-zeta basis with diffuse functions (quadruple zeta for CCSD(T)), on ωB97X-D3(BJ) structures, with a shared spin–orbit shift and, unless the value is vertical, zero-point energy. A member may never have been made. Each ion has the lowest form that any start reached. Other isomers weren't searched for, and may lie lower. The check that follows covers only the members that are marked as within it. On 36 measured adiabatic electron affinities of transition metals' compounds (mostly oxides and carbonyls, with only two halides), ωB97M-V is off by a mean of 0.20 eV (9.8%), which passes the limit of 12% that was set beforehand, as do its trends."], "members": [{"member": "TiCp(OMe)2", "note": "In ωB97M-V the anion lies above the neutral and a free electron, so it's at best metastable. The methods disagree on the spin of TiCp(OMe)2⁻: the triplet is lower in PBE0-D3(BJ) and r²SCAN-D4, by up to 0.11 eV. The relaxed TiCp(OMe)2⁻ is taken as the singlet in every method. TiCp(OMe)2⁻ holds its electron so weakly that more diffuse functions might bind it markedly more.", "ωB97M-V": -0.03, "PBE0-D3(BJ)": -0.17, "r²SCAN-D4": -0.1, "B2GP-PLYP-D3(BJ)": -0.16}, {"member": "HfCp(OMe)2", "note": "In ωB97M-V the anion lies above the neutral and a free electron, so it's at best metastable. HfCp(OMe)2⁻ holds its electron so weakly that more diffuse functions might bind it markedly more.", "ωB97M-V": -0.01, "PBE0-D3(BJ)": 0.0, "r²SCAN-D4": -0.01, "B2GP-PLYP-D3(BJ)": 0.11}, {"member": "MoCp(OMe)2", "ωB97M-V": 0.74, "PBE0-D3(BJ)": 0.74, "r²SCAN-D4": 0.75, "B2GP-PLYP-D3(BJ)": 0.74}], "agreement": {"margin": 0.05, "all methods": {"on_each_member's_sign": {"agree": 1, "disagree": 0, "too_close_to_tell": 2}, "on_each_pair's_order": {"agree": 2, "disagree": 0, "too_close_to_tell": 1}}, "PBE0-D3(BJ) against ωB97M-V": {"on_each_member's_sign": {"agree": 1, "disagree": 0, "too_close_to_tell": 2}, "on_each_pair's_order": {"agree": 2, "disagree": 0, "too_close_to_tell": 1}, "mean_difference": -0.0433, "mean_absolute_difference_as_percent_of_the_mean_size": 19.2, "mean_absolute_difference_in_changes_between_members_as_percent_of_their_mean_size": 19.5}, "r²SCAN-D4 against ωB97M-V": {"on_each_member's_sign": {"agree": 1, "disagree": 0, "too_close_to_tell": 2}, "on_each_pair's_order": {"agree": 2, "disagree": 0, "too_close_to_tell": 1}, "mean_difference": -0.02, "mean_absolute_difference_as_percent_of_the_mean_size": 10.3, "mean_absolute_difference_in_changes_between_members_as_percent_of_their_mean_size": 10.4}, "B2GP-PLYP-D3(BJ) against ωB97M-V": {"on_each_member's_sign": {"agree": 1, "disagree": 0, "too_close_to_tell": 2}, "on_each_pair's_order": {"agree": 2, "disagree": 0, "too_close_to_tell": 1}, "mean_difference": -0.00333, "mean_absolute_difference_as_percent_of_the_mean_size": 32.1, "mean_absolute_difference_in_changes_between_members_as_percent_of_their_mean_size": 32.5}}}, {"quantity": "the peak of the total cross section for ionisation by electrons, in Å²", "methods_and_checks": ["The binary-encounter-Bethe (BEB) model, on PySCF's Hartree–Fock orbitals with its threshold moved to DFT's ionisation energy, or on G₀W₀'s levels from ωB97X-D3(BJ). Both have core potentials beyond Ne. On 1 measured peak cross section of a transition metal's compound, BEB on Hartree–Fock's levels is off by 0.30 Å² (2.0%), but that is too few to judge."], "members": [{"member": "TiCp(OMe)2", "BEB on Hartree–Fock's levels": 22.5, "BEB on G₀W₀'s levels": 26.0}, {"member": "HfCp(OMe)2", "BEB on Hartree–Fock's levels": 23.9, "BEB on G₀W₀'s levels": 27.4}, {"member": "MoCp(OMe)2", "BEB on Hartree–Fock's levels": 24.2, "BEB on G₀W₀'s levels": 29.0}], "agreement": {"BEB on G₀W₀'s levels against BEB on Hartree–Fock's levels": {"on_each_member's_sign": {"agree": 3, "disagree": 0}, "on_each_pair's_order": {"agree": 3, "disagree": 0}, "mean_difference": 3.93, "mean_absolute_difference_as_percent_of_the_mean_size": 16.7, "mean_absolute_difference_in_changes_between_members_as_percent_of_their_mean_size": 76.5}}}, {"quantity": "the mean static electronic polarisability, in Å³", "methods_and_checks": ["ωB97M-V without its VV10 term, in PySCF, with all electrons in x2c-TZVPPall and diffuse functions. The polarisability is the electronic part alone, from the dipole in small static fields. The check that follows covers only the members that are marked as within it. On 16 measured polarisabilities (of hydrides, halides, three metallocenes and OsO4), ωB97M-V is off by a mean of 0.31 Å³ (3.6%), which passes the limit of 6% that was set beforehand, as do its trends."], "members": [{"member": "TiCp(OMe)2", "ωB97M-V": 18.0}, {"member": "HfCp(OMe)2", "ωB97M-V": 20.0}, {"member": "MoCp(OMe)2", "ωB97M-V": 19.2}]}]}